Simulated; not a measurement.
{"formula": "Y2Pd3ZnAl4", "space_group": "P-4m2", "property": "electric field gradients and quadrupole couplings", "method": {"name": "r²SCAN", "program": "our DFT code", "known_error": "In our tests on 74 crystals, 83 quadrupole couplings of various elements lay typically 10% from the measured ones, and within 25% four times in five, though small ones can be far off."}, "notes": ["The gradients are for atoms at rest. Vzz is the tensor's principal value of largest size. A coupling is the size of eQVzz/h, for the isotope's tabulated quadrupole moment Q (Stone, IAEA, INDC(NDS)-0833, 2021). A site's number counts its element's sites in the structure's order."], "caution": "Some of these results are doubtful; see the notes after them.", "structure": {"cell": {"a": 4.179, "c": 10.547}, "sites": [["Y", "2g", 0, 0.5, 0.249], ["Pd", "1a", 0, 0, 0], ["Pd", "2g", 0, 0.5, 0.633], ["Zn", "1b", 0.5, 0.5, 0], ["Al", "1c", 0.5, 0.5, 0.5], ["Al", "1d", 0, 0, 0.5], ["Al", "2g", 0, 0.5, 0.8656]], "relaxed_in": "r²SCAN", "starting_structure": "a calculated one from the Alexandria database"}, "values": {"sites": {"Y": {"Vzz_1e21_V_per_m2": 4.12, "asymmetry": 0.2}, "Pd1": {"Vzz_1e21_V_per_m2": -3.33, "asymmetry": 0.0, "isotope": "105Pd", "quadrupole_coupling_size_MHz": 53.1, "highest_NQR_line_MHz": 15.9}, "Pd2": {"Vzz_1e21_V_per_m2": 0.97, "asymmetry": 0.61, "isotope": "105Pd", "quadrupole_coupling_size_MHz": 15.5, "highest_NQR_line_MHz": 4.38}, "Zn": {"Vzz_1e21_V_per_m2": -1.91, "asymmetry": 0.0, "isotope": "67Zn", "quadrupole_coupling_size_MHz": 5.62, "highest_NQR_line_MHz": 1.69}, "Al1": {"Vzz_1e21_V_per_m2": -0.43, "asymmetry": 0.0, "Vzz_axis": "along c", "isotope": "27Al", "quadrupole_coupling_size_MHz": 1.54, "highest_NQR_line_MHz": 0.461}, "Al2": {"Vzz_1e21_V_per_m2": -0.46, "asymmetry": 0.0, "Vzz_axis": "along c", "isotope": "27Al", "quadrupole_coupling_size_MHz": 1.62, "highest_NQR_line_MHz": 0.487}, "Al3": {"Vzz_1e21_V_per_m2": 0.64, "asymmetry": 0.12, "Vzz_axis": "at right angles to c", "isotope": "27Al", "quadrupole_coupling_size_MHz": 2.28, "highest_NQR_line_MHz": 0.682}}}, "ground_state": {"method": "r²SCAN", "program": "our DFT code", "energy_above_hull_meV_per_atom": 58, "magnetic_order": "none"}, "notes_on_the_results": {"notes": ["At Al2, a coarser mesh of k-points changes the gradient by 9%.", "By Löwdin's projections, Al1's p orbital along the axis of Vzz holds 0.84 electrons, and the two across it 0.74 each on average; Al2's p orbital along the axis of Vzz holds 0.85 electrons, and the two across it 0.74 each on average; Al3's p orbital along the axis of Vzz holds 0.94 electrons, and the two across it 0.86 each on average. These counts move charge from anions to cations, so they compare only between sites with like neighbours, and to about 0.03 electron. In our tests an imbalance of under 0.2 electron followed the gradient poorly.", "The gradient at Pd1 and Pd2 is what is left of large parts that cancel. In our repeats of gradients over 0.3 × 10²¹ V/m² that passed our other checks, our DFT code's and VASP's sizes differed by over a quarter at 3 of 36 sites of Pd and 12 of 55 of Pt.", "At Y, Pd1, Pd2 and Zn, a coarser mesh of k-points may change the gradient by up to a quarter, or by 0.04 × 10²¹ V/m² where it is small."]}, "run_times": {"this_property": ["Our DFT code, r²SCAN single point with electric field gradients (10 atoms, 2,250 k-points): 24 s on 16 vCPUs (AMD EPYC).", "Our DFT code, r²SCAN single point with electric field gradients (10 atoms, 968 k-points): 39 s on 4 vCPUs (AMD EPYC).", "Our DFT code, r²SCAN single point (10 atoms, 486 k-points): 42 s on 4 vCPUs (Intel Xeon).", "Together these used 12 vCPU-minutes."]}}